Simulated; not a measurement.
{"formula": "Ba3ZnSb2O9", "space_group": "P6_3/mmc", "property": "electronic permittivity and Born charges", "method": {"name": "HSE06 perturbation theory, with the ions held, on the structure from r²SCAN", "program": "dft", "known_error": "In our tests of HSE06 on 19 crystals without moments, the electronic permittivity was typically 2% from the measured one, and at worst 35% too low."}, "notes": ["Those differ slightly, which adds to the error of any difference between the runs, and can by itself fail a check.", "The indices and the reflectance, at normal incidence, hold well below the gap and above the vibrations, and the polarisability is by Clausius and Mossotti's relation. A single permittivity is a mean over directions, and the single index and the reflectance follow from the mean electronic permittivity. The principal indices are listed lowest first, and the birefringence is their spread.", "Tensors have x along a and y in the plane of a and b, and a Born tensor is that of the atom at its site's listed position, with a row for each direction of the field. An element's sites are numbered in the structure's order.", "The structure's stability wasn't tested in HSE06.", "The values leave out spin–orbit coupling.", "The remaining notes are on the crystal's structure and ground state.", "The gap in r²SCAN is typically 20 to 30% too narrow, by our tests."], "caution": "Some of these results are doubtful; see the notes after them.", "values": {"electronic_permittivity": 3.78, "refractive_index": 1.94, "principal_refractive_indices": [1.932, 1.932, 1.964], "birefringence": 0.032, "reflectance_below_the_gap": 0.103, "electronic_polarisability_Å3_per_formula_unit": 24.8, "electronic_permittivity_tensor": [[3.73, 0, 0], [0, 3.73, 0], [0, 0, 3.86]], "born_charges_e": [{"site": "Ba1", "mean": 2.73, "tensor": [[2.82, 0, 0], [0, 2.82, 0], [0, 0, 2.55]]}, {"site": "Ba2", "mean": 2.81, "tensor": [[2.85, 0, 0], [0, 2.85, 0], [0, 0, 2.73]]}, {"site": "Zn", "mean": 2.85, "tensor": [[2.87, 0, 0], [0, 2.87, 0], [0, 0, 2.83]]}, {"site": "Sb", "mean": 4.19, "tensor": [[3.86, 0, 0], [0, 3.86, 0], [0, 0, 4.83]]}, {"site": "O1", "mean": -2.13, "tensor": [[-1.76, 0, 0], [0, -2.09, 0], [0, 0, -2.53]]}, {"site": "O2", "mean": -2.2, "tensor": [[-1.86, 0, 0], [0, -2.58, -0.43], [0, -0.47, -2.15]]}]}, "structure": {"cell": {"a": 5.865, "c": 14.493}, "sites": [["Ba", "2b", 0, 0, 0.25], ["Ba", "4f", "1/3", "2/3", 0.088], ["Zn", "2a", 0, 0, 0], ["Sb", "4f", "1/3", "2/3", 0.6516], ["O", "6h", 0.5185, 0.037, 0.25], ["O", "12k", 0.1693, 0.3386, 0.5841]], "relaxed_in": "r²SCAN", "starting_structure": "a measured one from the Crystallography Open Database"}, "ground_state": {"method": "r²SCAN", "program": "dft", "energy_above_hull_meV_per_atom": 0, "magnetic_order": "none"}, "notes_on_the_results": {"notes": ["The field's k-mesh was a little too coarse. So HSE06's response is corrected by two thirds of the change that r²SCAN shows from that mesh to a converged one, since HSE06's electronic permittivity changed by about that share in our tests. Uncorrected, the mean electronic permittivity is 3.75."]}, "run_times": {"this_property": ["HSE06 single point (30 atoms, 9 k-points): 14 s on 16 vCPUs (AMD EPYC).", "HSE06 DFPT permittivity and Born charges with their ground state (30 atoms, 9 k-points): 9.0 min on 16 vCPUs (AMD EPYC).", "r²SCAN DFPT permittivity and Born charges with their ground state (30 atoms, 9 k-points): 28 s on 16 vCPUs (AMD EPYC).", "r²SCAN DFPT permittivity and Born charges with their ground state (30 atoms, 32 k-points, 32-point k-mesh for the density and further k-points of its own for the field's response): 29 s on 16 vCPUs (AMD EPYC).", "Together these used 2.7 vCPU-hours."]}}